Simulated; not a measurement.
{"formula": "KUSi2O7", "space_group": "P4/mbm", "property": "dielectric response", "method": {"name": "r²SCAN+U (U = 1 eV on uranium) finite displacements for the vibrations and the Born charges, by forces and Berry phases, and HSE06 perturbation theory for the electronic permittivity, at 0 K, in its magnetic order", "program": "dft", "known_error": "In our tests of this method on magnetic insulators in which HSE06 gave a value, most of them with a U, the electronic permittivity was typically 5% from the measured one (12 crystals, whose mean errors reached 10%), and the static one typically 7% (15, many measured at room temperature, whose mean errors reached 21%)."}, "notes": ["Perturbation theory here doesn't take r²SCAN with spin, so the electronic permittivity is HSE06's, on the same structure.", "The indices and the reflectance, at normal incidence, hold well below the gap and above the vibrations, and the polarisability is by Clausius and Mossotti's relation. A single permittivity is a mean over directions, and the single index and the reflectance follow from the mean electronic permittivity. The principal indices are listed lowest first, and the birefringence is their spread.", "Tensors have x along a and y in the plane of a and b, and a Born tensor is that of the atom at its site's listed position, with a row for each direction of the field. An element's sites are numbered in the structure's order.", "The listed frequencies are harmonic, at Γ and transverse, with each degenerate set given once. Stability away from Γ wasn't calculated.", "The values leave out spin–orbit coupling.", "The remaining notes are on the crystal's structure and ground state.", "The ground state's moments on uranium are the spins alone, without the orbital moments that spin–orbit coupling brings. The real moments on uranium, and their order, may be quite different, or they may vanish.", "In our tests on UO₂, CeO₂ and CeF₃, the gap in r²SCAN+U was about 1 to 3 eV too narrow (against the measured gaps in Chen and Kaltsoyannis, J. Phys. Chem. C 126, 11426, 2022; Lukens et al., Chemical Science, 2023; and Itoh et al., Journal of Luminescence, 2009).", "With spin–orbit coupling a gap in r²SCAN+U is usually too narrow, so it needn't be nearer the real one than the gap without.", "r²SCAN+U can choose the wrong magnetic order, or give one to a crystal that really has none."], "caution": "The crystal's structure or ground state is in some doubt; see the notes after the results.", "values": {"static_permittivity": 9.19, "electronic_permittivity": 2.85, "ionic_permittivity": 6.34, "refractive_index": 1.69, "principal_refractive_indices": [1.658, 1.658, 1.746], "birefringence": 0.089, "reflectance_below_the_gap": 0.065, "electronic_polarisability_Å3_per_formula_unit": 15.9, "static_permittivity_tensor": [[8.93, 0, 0], [0, 8.93, 0], [0, 0, 9.72]], "electronic_permittivity_tensor": [[2.75, 0, 0], [0, 2.75, 0], [0, 0, 3.05]], "born_charges_e": [{"site": "K", "mean": 1.2, "tensor": [[1.17, -0.15, 0], [-0.15, 1.17, 0], [0, 0, 1.26]]}, {"site": "U", "mean": 6.08, "tensor": [[5.31, 0.21, 0], [-0.21, 5.31, 0], [0, 0, 7.61]]}, {"site": "Si", "mean": 3.72, "tensor": [[3.94, -0.28, 0.15], [-0.28, 3.94, 0.15], [0.14, 0.14, 3.27]]}, {"site": "O1", "mean": -2.72, "tensor": [[-0.74, -0.02, 0], [0.02, -0.74, 0], [0, 0, -6.67]]}, {"site": "O2", "mean": -2.52, "tensor": [[-0.61, -0.02, 0], [0.02, -0.61, 0], [0, 0, -6.32]]}, {"site": "O3", "mean": -1.96, "tensor": [[-2.32, 0.93, 0], [0.93, -2.32, 0], [0, 0, -1.24]]}, {"site": "O4", "mean": -1.84, "tensor": [[-1.22, 0.06, 0], [0.06, -1.22, 0], [0, 0, -3.08]]}, {"site": "O5", "mean": -2.07, "tensor": [[-1.46, -1.02, -0.07], [-0.83, -3.61, -0.28], [-0.06, -0.32, -1.15]]}], "infrared_active_frequencies_cm-1": [36, 65, 83, 87, 100, 125, 129, 142, 195, 210, 226, 239, 259, 261, 278, 328, 344, 361, 458, 493, 516, 534, 636, 677, 698, 924, 930, 1013, 1081, 1172], "permittivity_that_each_adds": [0.29, 0.06, 1.14, 0.21, 0.22, 0.05, 0.57, 0.0, 0.08, 0.1, 0.01, 0.09, 0.17, 0.0, 0.93, 0.06, 0.08, 0.09, 0.16, 1.25, 0.0, 0.0, 0.04, 0.02, 0.0, 0.4, 0.21, 0.01, 0.03, 0.07], "other_optical_frequencies_cm-1": [61, 66, 79, 79, 86, 86, 89, 90, 99, 103, 111, 111, 122, 124, 126, 138, 155, 162, 216, 233, 235, 238, 245, 257, 262, 264, 264, 278, 319, 320, 333, 340, 343, 349, 383, 407, 439, 441, 441, 450, 472, 476, 483, 496, 507, 510, 618, 630, 632, 669, 778, 785, 896, 900, 900, 921, 934, 1018, 1035, 1040, 1055, 1088, 1139, 1158], "highest_polar_longitudinal_frequency_cm-1": 1224}, "structure": {"cell": {"a": 9.192, "c": 8.293}, "sites": [["K", "4g", 0.1801, 0.6801, 0], ["U", "4e", 0, 0, 0.2503], ["Si", "8k", 0.3804, 0.8804, 0.3054], ["O", "2a", 0, 0, 0], ["O", "2b", 0, 0, 0.5], ["O", "4f", 0, 0.5, 0.243], ["O", "4h", 0.3785, 0.8785, 0.5], ["O", "16l", 0.0728, 0.2249, 0.2319]], "relaxed_in": "r²SCAN+U (U = 1 eV on uranium)", "starting_structure": "a measured one from the Crystallography Open Database"}, "ground_state": {"method": "r²SCAN+U", "program": "dft", "energy_above_hull_meV_per_atom": 0, "magnetic_order": "antiferromagnetic"}, "notes_on_the_results": {"notes": ["Of the 6.34 that the ions add to the mean permittivity, 1.25 comes from the vibration at 493 cm⁻¹ (kinetic energy 90% O), 1.14 from that at 83 cm⁻¹ (88% K) and 0.93 from that at 278 cm⁻¹ (76% O and 20% U). The lowest vibration that adds 0.1 or more is at 36 cm⁻¹ (86% O), and adds 0.29. The polar vibrations' mean frequency, weighted by what each adds and taken over inverse squares, is 110 cm⁻¹.", "The lowest optical vibration's kinetic energy is 86% O, and the highest one's 82% O and 18% Si.", "The structure's symmetry forbids piezoelectricity.", "For comparison, the crystal was relaxed again and calculated wholly in PBEsol, with a U of 4 eV on uranium. Its volume there is 0.4% larger. Its gap on the k-mesh is then 3.56 eV. That gives a mean electronic permittivity of 3.11 and a static one of 10.5, with the lowest vibration at 31 cm⁻¹. That relaxation, and any run in PBEsol with phonons or Berry phases, count in this record's times, but not in its values.", "The remaining notes are on the crystal's structure and ground state.", "The ground state's band edges weren't searched for again with spin–orbit coupling, so its gap with that may be too wide."]}, "run_times": {"this_property": ["r²SCAN+U finite-difference Γ-point phonons with their ground state (44 atoms, 36 k-points, spin-polarised): 59 min on 16 vCPUs (AMD EPYC).", "r²SCAN+U single point with Berry-phase polarisation, 27 runs (44 atoms, 4×4×4 k-mesh, spin-polarised): 3.1 to 16 min each on 16 vCPUs, summing to 4.1 h.", "HSE06 single point (44 atoms, 8 k-points, spin-polarised): 21 min on 16 vCPUs (Intel Xeon).", "HSE06 DFPT permittivity and Born charges with their ground state (44 atoms, 8 k-points, spin-polarised): 41 min on 32 vCPUs (Intel Xeon).", "PBEsol+U single point, 2 runs (44 atoms, 3×3×3 k-mesh, spin-polarised): 2.0 to 2.7 min each on 4 vCPUs (Intel Xeon).", "PBEsol+U single point (44 atoms, 54 k-points, spin-polarised): 89 s on 16 vCPUs (Intel Xeon).", "PBEsol+U search for the lowest filling of the orbitals (44 atoms, 4 k-points, spin-polarised, light settings): 42 s on 4 vCPUs (Intel Xeon).", "PBEsol+U relaxation (44 atoms, 3×3×3 k-mesh, spin-polarised, 7 steps): 4.9 min on 16 vCPUs (Intel Xeon).", "PBEsol+U single point with band energies, 2 runs (44 atoms, 54 k-points, spin-polarised): 1.9 min (bands at 5 k-points) and 10 min (bands at 52 k-points) on 16 vCPUs (Intel Xeon).", "PBEsol+U DFPT Γ-point phonons, permittivity and Born charges with their ground state (44 atoms, 3×3×3 k-mesh, 4×4×4 k-mesh for the field's response in a reduced basis, spin-polarised): 2.7 h on 16 vCPUs (Intel Xeon).", "Together these used 157 vCPU-hours."]}}